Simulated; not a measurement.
{"formula": "MgNiO3", "space_group": "Pnma", "property": "effective masses", "method": {"name": "r²SCAN+U without spin–orbit coupling or phonons, as the bare bands' conductivity masses, averaged over each edge's carriers at 300 K", "program": "The DFT code and BoltzTraP2 26.3.1"}, "notes": ["A carrier's mass is the harmonic mean over directions.", "The distance to the next band is the least at one k-point, among the states within 0.1 eV of the edge.", "Coordinates of k are in the reciprocal axes of the conventional cell.", "The remaining notes are on the crystal's structure and ground state.", "In a compound of low-spin Fe, Co or Ni without moments, the gap in r²SCAN+U can be too wide as well as too narrow."], "caution": "Some of these results are doubtful; see the notes after them.", "values": {"electron_mass_mₑ": 1.0, "electron_masses_by_direction_mₑ": {"along b": 0.85, "along c": 1.1, "along a": 1.2}, "electron_density_of_states_mass_mₑ": 2.1, "effective_density_of_conduction_states_at_300_K_per_cm3": 7.8e+19, "conduction_bottom_at": "zone-boundary point k = (0.5, 0, 0.5)", "distance_to_the_next_conduction_band_eV": 0.0, "hole_mass_mₑ": 3.2, "hole_masses_by_direction_mₑ": {"along b": 1.4, "along a": 7.4, "along c": 10}, "hole_density_of_states_mass_mₑ": 12, "effective_density_of_valence_states_at_300_K_per_cm3": 1.1e+21, "valence_top_at": "near k = (0.26, 0, 0.39)", "distance_to_the_next_valence_band_eV": 0.0}, "structure": {"cell": {"a": 5.105, "b": 7.073, "c": 4.861}, "sites": [["Mg", "4c", 0.0731, 0.25, 0.4749], ["Ni", "4a", 0, 0, 0], ["O", "4c", 0.4451, 0.25, 0.6305], ["O", "8d", 0.1981, 0.5681, 0.6912]], "relaxed_in": "r²SCAN+U (U = 2.4 eV on Ni)", "starting_structure": "a guess, made by putting other elements into a known structure and scaling its cell"}, "ground_state": {"method": "r²SCAN+U", "program": "dft", "energy_above_hull_meV_per_atom": 172, "magnetic_order": "none"}, "notes_on_the_results": {"notes": ["Two bands meet at the conduction bottom, to within 5 meV.", "HSE06 puts the valence top near k = (0.33, 0, 0), so the holes' masses may differ from these.", "The gap of these bands, 0.38 eV, is well under HSE06's with spin–orbit coupling, 1.11, but HSE06 can overstate the gaps of such compounds, so either may be the nearer.", "The remaining notes are on the crystal's structure and ground state.", "Another structure of this formula, one built by analogy with a form of MgMnO₃, in space group R-3, lies 94 meV per atom below the crystal."], "on_the_method": {"known_error": "We have no test on bands as narrow as its holes', whose masses depend strongly on the functional and the U, and whose real carriers often hop as small polarons."}}, "run_times": {"this_property": ["r²SCAN+U single point with band energies, 6 runs (20 atoms, 216 k-points): from 11 s (bands at 146 k-points) to 22 s (bands at 320 k-points) on 16 vCPUs (AMD EPYC), summing to 1.7 min.", "r²SCAN+U single point with band energies (20 atoms, 216 k-points, bands at 1 k-point): 16 s on 4 vCPUs (AMD EPYC).", "BoltzTraP2, band interpolation and Boltzmann transport (20 atoms, 8 bands, 703 irreducible k-points): 39 s on 4 vCPUs (AMD EPYC).", "Together these used 31 vCPU-minutes."]}}